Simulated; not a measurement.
{"formula": "Ba4SnSb4", "space_group": "P4_2/nmc", "property": "effective masses", "method": {"name": "r²SCAN+rVV10 without spin–orbit coupling or phonons, as the bare bands' conductivity masses, averaged over each edge's carriers at 300 K", "program": "The DFT code and BoltzTraP2 26.3.1", "known_error": "Spin–orbit coupling takes much of this crystal's gap, so these masses can be far off, which our tests don't cover."}, "notes": ["A carrier's mass is the harmonic mean over directions.", "The distance to the next band is the least at one k-point, among the states within 0.1 eV of the edge.", "Spin–orbit coupling on its heavy atoms can change the masses markedly.", "Spin–orbit coupling splits a degenerate valence top, and can make the holes' density-of-states mass lighter.", "The remaining notes are on the crystal's structure and ground state.", "With spin–orbit coupling a gap in r²SCAN+rVV10 is usually too narrow, so it needn't be nearer the real one than the gap without."], "caution": "Some of these results are doubtful; see the notes after them.", "values": {"electron_mass_mₑ": 0.62, "electron_masses_by_direction_mₑ": {"in the ab plane": 0.46, "along c": 1.8}, "electron_density_of_states_mass_mₑ": 0.79, "effective_density_of_conduction_states_at_300_K_per_cm3": 1.8e+19, "conduction_bottom_at": "Γ", "distance_to_the_next_conduction_band_eV": 0.41, "hole_mass_mₑ": 0.64, "hole_masses_by_direction_mₑ": {"in the ab plane": 0.47, "along c": 2.1}, "hole_density_of_states_mass_mₑ": 1.3, "effective_density_of_valence_states_at_300_K_per_cm3": 3.7e+19, "valence_top_at": "Γ", "distance_to_the_next_valence_band_eV": 0.0}, "structure": {"origin_choice": 2, "cell": {"a": 10.052, "c": 7.316}, "sites": [["Ba", "8g", 0.25, 0.0156, 0.5587], ["Sn", "2a", 0.75, 0.25, 0.75], ["Sb", "8g", 0.25, 0.5144, 0.0378]], "relaxed_in": "r²SCAN+rVV10", "starting_structure": "a calculated one from the Alexandria database"}, "ground_state": {"method": "r²SCAN+rVV10", "program": "dft", "energy_above_hull_meV_per_atom": 16, "magnetic_order": "none"}, "notes_on_the_results": {"notes": ["Two bands meet at the valence top, to within 5 meV.", "Spin–orbit coupling may invert these bands, which would make these masses false.", "The remaining notes are on the crystal's structure and ground state.", "In r²SCAN+rVV10, a gap as narrow as this crystal's is often half the real one, or less.", "Spin–orbit coupling takes the ground state's density of states at the Fermi level from 0.00 to 0.03 per eV per atom."]}, "run_times": {"this_property": ["r²SCAN+rVV10 single point with band energies, 6 runs (18 atoms, 45 k-points): from 12 s (bands at 15 k-points) to 58 s (bands at 320 k-points) on 16 vCPUs (AMD EPYC), summing to 3.6 min.", "r²SCAN+rVV10 single point with band energies (18 atoms, 45 k-points, bands at 1 k-point): 23 s on 4 vCPUs (AMD EPYC).", "BoltzTraP2, band interpolation and Boltzmann transport (18 atoms, 8 bands, 308 irreducible k-points): 5 s on 4 vCPUs (AMD EPYC).", "Together these used 60 vCPU-minutes."]}}